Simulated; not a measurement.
{"formula": "Ca2Ag4Ga3Al", "space_group": "P-4m2", "property": "electric field gradients and quadrupole couplings", "method": {"name": "r²SCAN", "program": "dft", "known_error": "In our tests on 74 crystals, 83 quadrupole couplings of various elements lay typically 10% from the measured ones, and within 25% four times in five, though small ones can be far off."}, "notes": ["The gradients are for atoms at rest. Vzz is the tensor's principal value of largest size. A coupling is the size of eQVzz/h, for the isotope's tabulated quadrupole moment Q (Stone, IAEA, INDC(NDS)-0833, 2021). A site's number counts its element's sites in the structure's order."], "structure": {"cell": {"a": 4.254, "c": 11.288}, "sites": [["Ca", "2g", 0, 0.5, 0.249], ["Ag", "1a", 0, 0, 0], ["Ag", "1b", 0.5, 0.5, 0], ["Ag", "2g", 0, 0.5, 0.6372], ["Ga", "1c", 0.5, 0.5, 0.5], ["Ga", "2g", 0, 0.5, 0.8629], ["Al", "1d", 0, 0, 0.5]], "relaxed_in": "r²SCAN", "starting_structure": "a calculated one from the Alexandria database"}, "values": {"sites": {"Ca": {"Vzz_1e21_V_per_m2": 1.01, "asymmetry": 0.3, "isotope": "43Ca", "quadrupole_coupling_size_MHz": 1.0, "highest_NQR_line_MHz": 0.212}, "Ag1": {"Vzz_1e21_V_per_m2": null}, "Ag2": {"Vzz_1e21_V_per_m2": null}, "Ag3": {"Vzz_1e21_V_per_m2": -1.83, "asymmetry": 0.46}, "Ga1": {"Vzz_1e21_V_per_m2": -1.82, "asymmetry": 0.0, "isotope": "69Ga", "quadrupole_coupling_size_MHz": 7.53, "highest_NQR_line_MHz": 3.76}, "Ga2": {"Vzz_1e21_V_per_m2": -1.75, "asymmetry": 0.02, "isotope": "69Ga", "quadrupole_coupling_size_MHz": 7.22, "highest_NQR_line_MHz": 3.61}, "Al": {"Vzz_1e21_V_per_m2": -1.21, "asymmetry": 0.0, "Vzz_axis": "along c", "isotope": "27Al", "quadrupole_coupling_size_MHz": 4.3, "highest_NQR_line_MHz": 1.29}}}, "ground_state": {"method": "r²SCAN", "program": "dft", "energy_above_hull_meV_per_atom": 72, "magnetic_order": "none"}, "notes_on_the_results": {"notes": ["In 10²¹ V/m², Vzz comes out as −0.9 (asymmetry 0.00) at Ag1 and −0.8 (asymmetry 0.00) at Ag2. That isn't given as a value, since it changes much with the k-points.", "By Löwdin's projections, Al's p orbital along the axis of Vzz holds 0.93 electrons, and the two across it 0.72 each on average. These counts move charge from anions to cations, so they compare only between sites with like neighbours, and to about 0.03 electron. In our tests such counts followed large changes of a gradient, but not always those of about 10%.", "At Ca, Ag3, Ga1 and Ga2, a coarser mesh of k-points may change the gradient by up to a quarter, or by 0.04 × 10²¹ V/m² where it is small."]}, "run_times": {"this_property": ["r²SCAN single point with electric field gradients, 2 runs (10 atoms): 17 s (968 k-points) and 28 s (1,960 k-points) on 16 vCPUs (AMD EPYC).", "r²SCAN single point (10 atoms, 432 k-points): 45 s on 4 vCPUs (AMD EPYC).", "Together these used 15 vCPU-minutes."]}}